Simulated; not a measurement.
{"material": "ScPdGa", "space_group": "Pnma (62)", "method": "Plane-wave PAW DFT in our DFT code, on a perfect, fully ordered crystal, which may really be disordered, or stable only at another pressure or temperature. The main method, r²SCAN, relaxed it at 0 K within its space group, and searched its primitive cell for a lower electronic or magnetic state. Its Fermi surface is in r²SCAN, PBEsol, LAK (the meta-GGA of Lebeda, Aschebrock and Kümmel), HSE06 and r²SCAN with spin–orbit coupling, all from that structure and any moments, with no further search. Spin–orbit coupling is left out unless it's named. The interpolated bands were cut into sheets at a row of energies, for a thermal mean at 295 K, and Chambers's formula was summed over the electrons' semiclassical orbits on them, without magnetic breakdown. Except in any section on phonons, the scattering isn't calculated. Every state is assumed to have either the same mean free path λ or the same relaxation time, whose size then cancels from the weak-field Hall coefficient. In r²SCAN, PBEsol, LAK, HSE06 and r²SCAN with spin–orbit coupling the sheets are the program's coarser ones, since the run with the usual ones failed. The Hall tensors for assumed scattering in r²SCAN, PBEsol, LAK, HSE06 and r²SCAN with spin–orbit coupling, at 295 K, and any bands' parts of them, come instead from further runs, in which our own code summed the weak-field limit of Chambers's formula over the sheets' triangles, with no orbits. Those sheets were cut at the usual accuracy, though in r²SCAN, PBEsol, LAK, HSE06 and r²SCAN with spin–orbit coupling without the program's optional refinement.", "definitions": "The Hall tensor R is that of E = (R B) × J, and is negative for electrons. Its mean is a third of its trace. The Hall density is 1/|eR|, from that mean, and counts the carriers only for a single round pocket. ρλ is the resistivity times an equal path, and its mean is that of the mean conductivity. The Hall mobility is the size of the mean R over the mean resistivity, so in an anisotropic metal it mixes directions. It's left out where the anisotropy is extreme, or puts it above the mobility for every choice of axes. The ballistic conductance is per area of the named plane. x lies along a, y in the plane of a and b, and z at right angles to both.", "tests": "Our tests, as shares of a Hall tensor's largest component (or of 0.5e-10 m³/C, if that is more), for assumed scattering: in the main method, finer meshes and sheets moved about 4,000 metals' tensors at 0 K by a median 0.3%, about one in 100 by over 10%, and the worst by 56%. Our own sum over the triangles stands in for the orbits where the usual sheets failed, where ρλ differs over tenfold between directions, or where the tensors at 0 and 295 K lie very far apart. In PBEsol, VASP with BoltzTraP2 repeated 131 cells of up to 8 atoms within a median 2.5% for equal paths and 5% for equal times, though a tenth were over about 20% off, and the worst 73%. The finer settings moved the mean transverse magnetoresistance at 100 T nm by a median 0.3% of itself and up to 20%, where it's over 0.001%. HSE06's k-mesh is twice as coarse as the others', and neither it nor the phonons' meshes were tested.", "lab_check": "Our Hall coefficients missed their lab check, which was fixed beforehand for equal paths. In 15 nonmagnetic compounds at room temperature, two of them silicides and none an aluminide, the main method's differed from the measured ones by a median 59%, with one sign wrong, and 5 of 14 elements' signs were wrong too. For equal times the compounds' differed by 57%, with no sign wrong. With the phonons' own scattering they differed by 39%, with no sign wrong, in the 14 that gave a value. Most of the measurements are of films or were read off figures, and three doubtful ones were left out. Other studies of three of our worst misses, which we looked for only afterwards, differ from those used by up to tenfold and lie nearer to ours, so these figures may overstate our errors up to twofold.", "series": ["Crystals in Pnma with 4 Ga, 4 Pd and 4 X in the primitive cell: Hall coefficients"], "doubts": ["Some of these results are doubtful; see the notes after them."], "with_the_phonons'_scattering": "Its phonons weren't calculated, so its stability is unchecked too.", "Hall_coefficient_at_295_K_for_assumed_scattering_1e-10_m3_C": {"r²SCAN": {"equal_mean_free_paths": {"field along a": 3.74, "field along b": -0.33, "field along c": -0.712, "mean": 0.901}, "equal_relaxation_times": {"field along a": 4.97, "field along b": 1.2, "field along c": 0.705, "mean": 2.29}}, "PBEsol": {"equal_mean_free_paths": {"field along a": 3.52, "field along b": -0.172, "field along c": -0.721, "mean": 0.874}, "equal_relaxation_times": {"field along a": 4.39, "field along b": 1.16, "field along c": 0.564, "mean": 2.04}}, "LAK": {"equal_mean_free_paths": {"field along a": 3.87, "field along b": -0.364, "field along c": -0.708, "mean": 0.932}, "equal_relaxation_times": {"field along a": 5.13, "field along b": 1.18, "field along c": 0.756, "mean": 2.35}}, "HSE06": {"equal_mean_free_paths": {"field along a": 3.91, "field along b": -0.573, "field along c": -0.611, "mean": 0.908}, "equal_relaxation_times": {"field along a": 5.49, "field along b": 1.17, "field along c": 1.07, "mean": 2.58}}, "r²SCAN with spin–orbit coupling": {"equal_mean_free_paths": {"field along a": 3.8, "field along b": -0.36, "field along c": -0.687, "mean": 0.916}, "equal_relaxation_times": {"field along a": 4.97, "field along b": 1.22, "field along c": 0.738, "mean": 2.31}}}, "its_mean_for_equal_paths": {"sign": "All 5 methods with a value have it positive, though they share that assumption.", "range_across_methods_1e-10_m3_C": 0.058, "as_percent_of_their_mean_size": 6.4}, "from_that_mean": {"r²SCAN": {"sign": "as of holes", "Hall_density_1e22_per_cm3": 6.93, "Hall_density_per_atom": 1.2, "Hall_mobility_for_each_nm_of_path_cm2_V_s": 0.683}, "PBEsol": {"sign": "as of holes", "Hall_density_1e22_per_cm3": 7.14, "Hall_density_per_atom": 1.23, "Hall_mobility_for_each_nm_of_path_cm2_V_s": 0.668}, "LAK": {"sign": "as of holes", "Hall_density_1e22_per_cm3": 6.7, "Hall_density_per_atom": 1.16, "Hall_mobility_for_each_nm_of_path_cm2_V_s": 0.706}, "HSE06": {"sign": "as of holes", "Hall_density_1e22_per_cm3": 6.87, "Hall_density_per_atom": 1.19, "Hall_mobility_for_each_nm_of_path_cm2_V_s": 0.676}, "r²SCAN with spin–orbit coupling": {"sign": "as of holes", "Hall_density_1e22_per_cm3": 6.81, "Hall_density_per_atom": 1.18, "Hall_mobility_for_each_nm_of_path_cm2_V_s": 0.686}}, "by_band_in_r²SCAN_for_equal_paths": {"about": "The bands near the Fermi level, upwards in energy, but for those with next to no part. Two that a screw axis sticks together on a face of the zone count as one.", "bands": [{"percent_of_the_conductivity": 13.9, "part_of_the_mean_Hall_coefficient_1e-10_m3_C": 1.25}, {"percent_of_the_conductivity": 38.9, "part_of_the_mean_Hall_coefficient_1e-10_m3_C": 1.72}, {"percent_of_the_conductivity": 37.3, "part_of_the_mean_Hall_coefficient_1e-10_m3_C": -1.22}, {"percent_of_the_conductivity": 10.0, "part_of_the_mean_Hall_coefficient_1e-10_m3_C": -0.858}]}, "magnetoresistance": {"about": "The rise of the resistivity in a field, in % and to no finer than 0.001, for equal paths. It depends only on the field times the path. A mean is over fields and currents along x, y and z. These values have no lab check.", "transverse_mean": {"r²SCAN": {"100 T nm": 2.3, "1000 T nm": 50.0}, "PBEsol": {"100 T nm": 2.2, "1000 T nm": 50.0}, "LAK": {"100 T nm": 2.3, "1000 T nm": 50.0}, "HSE06": {"100 T nm": 2.4, "1000 T nm": 50.0}, "r²SCAN with spin–orbit coupling": {"100 T nm": 2.6, "1000 T nm": 56.0}}, "longitudinal_mean": {"r²SCAN": {"100 T nm": 1.0, "1000 T nm": 17.0}, "PBEsol": {"100 T nm": 1.0, "1000 T nm": 16.0}, "LAK": {"100 T nm": 0.97, "1000 T nm": 17.0}, "HSE06": {"100 T nm": 0.97, "1000 T nm": 17.0}, "r²SCAN with spin–orbit coupling": {"100 T nm": 0.89, "1000 T nm": 14.0}}, "in_r²SCAN_at_100_T_nm": {"field along x": {"current along x": 0.38, "current along y": 0.77, "current along z": 4.5}, "field along y": {"current along x": 1.1, "current along y": 0.96, "current along z": 2.5}, "field along z": {"current along x": 2.0, "current along y": 2.9, "current along z": 1.7}}}, "Fermi_surface": {"r²SCAN": {"rho_lambda_1e-16_ohm_m2": {"along a": 9.44, "along b": 13.6, "along c": 20.8, "mean": 13.2}, "mean_speed_1e5_m_s": 5.73, "ballistic_conductance_1e15_S_m2": {"(001)": 0.413, "(100)": 0.66, "(010)": 0.536, "(110)": 0.626, "(101)": 0.613, "(011)": 0.511, "(111)": 0.593}}, "PBEsol": {"rho_lambda_1e-16_ohm_m2": {"along a": 9.31, "along b": 13.4, "along c": 21.2, "mean": 13.1}, "mean_speed_1e5_m_s": 5.27, "ballistic_conductance_1e15_S_m2": {"(001)": 0.41, "(100)": 0.67, "(010)": 0.544, "(110)": 0.633, "(101)": 0.618, "(011)": 0.516, "(111)": 0.599}}, "LAK": {"rho_lambda_1e-16_ohm_m2": {"along a": 9.47, "along b": 13.7, "along c": 20.6, "mean": 13.2}, "mean_speed_1e5_m_s": 5.89, "ballistic_conductance_1e15_S_m2": {"(001)": 0.415, "(100)": 0.658, "(010)": 0.535, "(110)": 0.624, "(101)": 0.614, "(011)": 0.51, "(111)": 0.591}}, "HSE06": {"rho_lambda_1e-16_ohm_m2": {"along a": 9.67, "along b": 14.2, "along c": 20.2, "mean": 13.4}, "mean_speed_1e5_m_s": 6.91, "ballistic_conductance_1e15_S_m2": {"(001)": 0.416, "(100)": 0.645, "(010)": 0.516, "(110)": 0.61, "(101)": 0.606, "(011)": 0.495, "(111)": 0.579}}, "r²SCAN with spin–orbit coupling": {"rho_lambda_1e-16_ohm_m2": {"along a": 9.51, "along b": 13.8, "along c": 21.3, "mean": 13.4}, "mean_speed_1e5_m_s": 5.66, "ballistic_conductance_1e15_S_m2": {"(001)": 0.403, "(100)": 0.651, "(010)": 0.529, "(110)": 0.618, "(101)": 0.607, "(011)": 0.503, "(111)": 0.585}}}, "at_0_K": {"Hall_coefficient_1e-10_m3_C": {"r²SCAN": {"equal_mean_free_paths": {"field along a": 3.77, "field along b": -0.278, "field along c": -0.733, "mean": 0.921}, "equal_relaxation_times": {"field along a": 4.98, "field along b": 1.2, "field along c": 0.677, "mean": 2.29}}}, "largest_change_of_a_component_with_finer_meshes_and_sheets_in_r²SCAN": {"equal_mean_free_paths": {"1e-10_m3_C": 0.001, "percent_of_the_largest_component": 0.0}, "equal_relaxation_times": {"1e-10_m3_C": 0.005, "percent_of_the_largest_component": 0.1}}}, "copper_calculated_likewise": {"Hall_coefficient_at_295_K_1e-10_m3_C": {"with_the_phonons'_scattering": {"r²SCAN": -0.399, "PBEsol": -0.389, "RPBE": -0.477}, "equal_mean_free_paths": {"r²SCAN": -0.357, "PBEsol": -0.358, "LAK": -0.35, "HSE06": -0.375}, "equal_relaxation_times": {"r²SCAN": -0.452, "PBEsol": -0.453, "LAK": -0.444, "HSE06": -0.472}}, "transverse_magnetoresistance_at_100_T_nm_percent": {"r²SCAN": 0.027, "PBEsol": 0.027, "LAK": 0.027, "HSE06": 0.028}}, "structure_in_r²SCAN": {"conventional_cell": {"lengths_A": [6.3012, 4.3663, 7.5269], "angles_deg": [90.0, 90.0, 90.0]}, "primitive_vectors_A": [[6.3012, 0.0, 0.0], [0.0, 4.3663, 0.0], [0.0, 0.0, 7.5269]], "fractional_sites": [["Sc", 0.9905, 0.25, 0.2155], ["Sc", 0.5095, 0.75, 0.7155], ["Sc", 0.0095, 0.75, 0.7845], ["Sc", 0.4905, 0.25, 0.2845], ["Pd", 0.2297, 0.25, 0.5887], ["Pd", 0.2703, 0.75, 0.0887], ["Pd", 0.7703, 0.75, 0.4113], ["Pd", 0.7297, 0.25, 0.9113], ["Ga", 0.3014, 0.25, 0.9194], ["Ga", 0.1986, 0.75, 0.4194], ["Ga", 0.6986, 0.75, 0.0806], ["Ga", 0.8014, 0.25, 0.5806]]}, "notes_on_the_results": {"doubts": ["In HSE06 the program warned of a possible lower state, with a gap or unpaired spins, though true metals can get that warning too. None was searched for.", "For a field along at least one axis, the Hall coefficient's sign depends on the scattering.", "In r²SCAN its bands' parts of the mean Hall coefficient for equal paths nearly cancel, so unequal scattering could change even its sign.", "In r²SCAN its ρλ differs 2.2-fold between directions, so a polycrystal's Hall coefficient can lie far from this mean."]}, "run_times": ["r²SCAN relaxation of the crystal, with a search for lower electronic states, in our DFT code (12 atoms): 132 s on 32 vCPUs (AMD EPYC).", "r²SCAN Fermi sheets at 295 K, with their orbits in a magnetic field, in our DFT code, in which at least one calculation stopped for want of memory: 126 s on 16 vCPUs (AMD EPYC).", "r²SCAN Fermi sheets at 295 K, with their orbits in a magnetic field, in our DFT code (12 atoms): 128 s on 16 vCPUs (AMD EPYC 9755).", "r²SCAN Fermi sheets at 0 K, with their orbits in a magnetic field, in our DFT code, 2 runs (12 atoms): 64 to 73 s each on 16 vCPUs (AMD EPYC).", "PBEsol Fermi sheets at 295 K, with their orbits in a magnetic field, in our DFT code, in which at least one calculation stopped for want of memory: 95 s on 16 vCPUs (AMD EPYC).", "PBEsol Fermi sheets at 295 K, with their orbits in a magnetic field, in our DFT code (12 atoms): 83 s on 16 vCPUs (Intel Xeon).", "LAK Fermi sheets at 295 K, with their orbits in a magnetic field, in our DFT code, in which at least one calculation stopped for want of memory: 126 s on 16 vCPUs (AMD EPYC 9755).", "LAK Fermi sheets at 295 K, with their orbits in a magnetic field, in our DFT code (12 atoms): 105 s on 16 vCPUs (AMD EPYC 9755).", "HSE06 Fermi sheets at 295 K, with their orbits in a magnetic field, in our DFT code, in which at least one calculation stopped for want of memory: 310 s on 16 vCPUs (Intel Xeon).", "HSE06 Fermi sheets at 295 K, with their orbits in a magnetic field, in our DFT code (12 atoms): 112 s on 16 vCPUs (AMD EPYC 9755).", "r²SCAN with spin–orbit coupling Fermi sheets at 295 K, with their orbits in a magnetic field, in our DFT code, in which at least one calculation stopped for want of memory: 1,168 s on 16 vCPUs (Intel Xeon).", "r²SCAN with spin–orbit coupling Fermi sheets at 295 K, with their orbits in a magnetic field, in our DFT code (12 atoms): 228 s on 16 vCPUs (AMD EPYC 9755).", "r²SCAN Fermi sheets at 295 K, for the sum over their triangles, in our DFT code (12 atoms): 74 s on 16 vCPUs (Intel Xeon).", "PBEsol Fermi sheets at 295 K, for the sum over their triangles, in our DFT code (12 atoms): 33 s on 16 vCPUs (AMD EPYC).", "LAK Fermi sheets at 295 K, for the sum over their triangles, in our DFT code (12 atoms): 216 s on 16 vCPUs (Intel Xeon).", "HSE06 Fermi sheets at 295 K, for the sum over their triangles, in our DFT code (12 atoms): 101 s on 16 vCPUs (AMD EPYC).", "r²SCAN with spin–orbit coupling Fermi sheets at 295 K, for the sum over their triangles, in our DFT code (12 atoms): 98 s on 16 vCPUs (AMD EPYC)."]}